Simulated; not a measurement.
{"formula": "Ba2Cu4BiSb3", "space_group": "P-4m2", "property": "relaxed structure and formation energy", "method": {"name": "r²SCAN", "program": "dft", "known_error": "On compounds other than oxides and halides in our tests, it missed measured formation enthalpies by 0.06 eV per atom and volumes by 1.6% on average. Its competing phases and elements may have used any of our builds. Put on one zero, their energies agreed within 0.13 meV per atom in nine of ten, but about one magnetic run in fifty ended in another state."}, "notes": ["A learned potential took the relaxation's first steps, and DFT finished it. No distortion of lower symmetry was looked for, except any that an order of spins or orbitals brings, so the crystal may be unstable against one.", "The values with spin–orbit coupling rest on a further run, with no atom moved. All the others leave it out.", "The hull is built from a list of measured and predicted phases of these elements, in the same method. Most of those were relaxed by a learned potential and then loosely by DFT, which in a few left the potential's cell as it was.", "In our tests the cohesive energies of 22 transition metals missed by 0.4 eV per atom on average, and a compound carries its elements' errors in proportion.", "Without spin–orbit coupling, which lowers free atoms of Tl, Pb, Bi and Po, the cohesive energy is too high.", "The states at the Fermi level are averaged over about 0.1 eV.", "A label such as Cu1 counts that element's sites, in the structure's order.", "The formation energy is relative to bcc Ba, fcc Cu, rhombohedral Bi and rhombohedral Sb.", "Our list of phases has no other structure of this formula, so none was compared."], "values": {"formation_energy_eV_per_atom": -0.515, "energy_above_hull_meV_per_atom": 17, "cohesive_energy_eV_per_atom": 3.47, "band_gap_eV": 0.0, "states_at_fermi_level_per_eV_per_atom": 0.32, "unenhanced_sommerfeld_coefficient_mJ_per_K2_per_mol_of_atoms": 0.75, "density_g_per_cm3": 7.6, "volume_Å3_per_atom": 24.11, "magnetic_order": "none", "formation_energy_with_spin_orbit_eV_per_atom": -0.509, "band_gap_with_spin_orbit_eV": 0.0, "states_at_fermi_level_with_spin_orbit_per_eV_per_atom": 0.33, "dimensions_of_bonding": 3, "is_polar": false, "nearest_neighbours_Å": {"Cu–Sb": 2.63, "Cu–Bi": 2.77, "Ba–Cu": 3.47}, "neighbours": {"Ba": "8 Cu (4 at 3.47 and 4 at 3.63 Å), 6 Sb (4 at 3.55 and 2 at 3.71 Å) and 2 Bi at 3.71 Å [1 more Sb at 3.88 Å]", "Cu1 and Cu2": "4 Sb at 2.71 Å, 4 Cu at 3.34 Å and 4 Ba at 3.47 Å", "Cu3": "3 Sb (1 at 2.63 and 2 at 2.77 Å), 2 Bi at 2.77 Å and 4 Ba at 3.63 Å", "Bi": "4 Cu at 2.77 Å, 4 Sb at 3.34 Å and 4 Ba at 3.71 Å [distorted cuboctahedron]", "Sb1": "4 Cu at 2.77 Å, 4 Bi at 3.34 Å and 4 Ba at 3.71 Å [distorted cuboctahedron]", "Sb2": "5 Cu (1 at 2.63 and 4 at 2.71 Å) and 4 Ba at 3.55 Å [1 more Ba at 3.88 Å]"}, "lowest_mixture_of_other_formulas": [{"formula": "BaCu2Sb2", "space_group": "C2/m", "share_of_atoms": 0.75, "formation_energy_eV_per_atom": -0.549, "structure_is_by_analogy": true}, {"formula": "BaBi2", "space_group": "P2_1/m", "share_of_atoms": 0.15, "formation_energy_eV_per_atom": -0.8, "structure_is_by_analogy": true}, {"formula": "Cu", "share_of_atoms": 0.1}], "energy_above_that_mixture_meV_per_atom": 17}, "structure": {"cell": {"a": 4.722, "c": 10.813}, "sites": [["Ba", "2g", 0, 0.5, 0.2348], ["Cu", "1a", 0, 0, 0], ["Cu", "1b", 0.5, 0.5, 0], ["Cu", "2g", 0, 0.5, 0.6334], ["Bi", "1c", 0.5, 0.5, 0.5], ["Sb", "1d", 0, 0, 0.5], ["Sb", "2g", 0, 0.5, 0.8763]], "relaxed_in": "r²SCAN", "before_relaxation": {"source": "a calculated one from the Alexandria database", "space_group": "P-4m2", "cell": {"a": 4.767, "c": 10.875}, "sites": [["Ba", "2g", 0, 0.5, 0.235], ["Cu", "1a", 0, 0, 0], ["Cu", "1b", 0.5, 0.5, 0], ["Cu", "2g", 0, 0.5, 0.6344], ["Bi", "1c", 0.5, 0.5, 0.5], ["Sb", "1d", 0, 0, 0.5], ["Sb", "2g", 0, 0.5, 0.877]]}}, "notes_on_the_results": {"notes": ["No lower state came from starting with parallel spins."]}, "run_times": {"relaxation_and_ground_state": ["The learned potential PET-MAD, first guess at the structure, which DFT may not use (10 atoms): 18 s on 4 vCPUs (AMD EPYC).", "r²SCAN single point, 5 runs (10 atoms): from 13 s (128 k-points, light settings) to 44 s (384 k-points) on 4 vCPUs (AMD EPYC), summing to 2.5 min.", "r²SCAN relaxation (10 atoms, 192 k-points, 4 steps): 12 s on 16 vCPUs (AMD EPYC).", "r²SCAN single point with band energies (10 atoms, 196 k-points, bands at 93 k-points): 17 s on 16 vCPUs (AMD EPYC).", "r²SCAN single point with density of states (10 atoms, 72 k-points, 576-point k-mesh for the density of states): 29 s on 4 vCPUs (AMD EPYC).", "r²SCAN+SOC single point with density of states (10 atoms, 72 k-points, 576-point k-mesh for the density of states): 34 s on 16 vCPUs (AMD EPYC).", "Together these used 30 vCPU-minutes."]}}